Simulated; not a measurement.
{"material": "amorphous SiO₂/largely crystalline HfO₂ with an oxide layer of 50% Bi and 50% Ge", "family": "dipole layers between amorphous silica and largely crystalline hafnia", "design": {"dopant": "Ge", "codopant": "Bi", "share": 50}, "added_cations_1e14_per_cm2": {"Bi": 3.63, "Ge": 3.63}, "method": "Learned potentials made this structure. NEP89 quenched the two films, and PET-MAD relaxed them, and then, with every mass set to 25 u, melted the middle of the stack at 5000 K, held it at 3200 K for 4.5 ps, cooled it to 1400 K in 9 ps and then to 100 K, and relaxed it. r²SCAN at 500 eV (PAW, Γ point, dipole correction) then relaxed it for up to 12 steps, towards 0.12 eV/Å. Atoms tagged 0 stayed where the potentials put them, and those tagged 2 moved as one body. The undoped stacks' and crystalline oxides' values were calculated beforehand in the DFT code, with the same PAW files. A threshold shift is the vacuum step of a blank, which is the same stack with a layer of HfO₂, less this stack's.", "check_against_measurements": "This method missed its check: for six elements, differences between mean shifts were 0.32 V off, where 0.25 was allowed and predicting no change gives 0.44. That supports a large change's direction, and not its size. The other quantities are unchecked. No measured shift was compared for Bi. No measured shift was compared for Ge.", "limits": "There is no silicon channel, gate metal or fixed charge, and the layer was put at the interface by hand. The potentials have no explicit long-range electrostatics. PET-MAD's energies favour large dipoles more than r²SCAN's do, so it probably exaggerates differences between layers. The slab's free faces can set its gap. The melt's height is fixed by an assumed volume for each oxide, which the added thickness mostly repeats.", "note": "This is one small glass. Its step scatters from glass to glass by 0.6 to 1.2 V, depending on the layer, so only the mean of many is a prediction. A state's shares are as the DFT code divides it among the atoms, and another division would give other shares.", "zero_of_the_shifts": "The blank only adds HfO₂ to HfO₂, which should shift nothing, yet its vacuum step lies 0.26 ± 0.05 V from that of the stack with no layer, for an unknown cause. So the zero of these shifts is unsure by about that much, and those from the blank were mostly more negative than the measured ones.", "threshold_shift_of_all_cells_V": {"mean": -0.493, "standard_error": 0.067, "cells": 128, "mean_from_the_stack_with_no_layer": -0.228}, "r2SCAN": {"vacuum_step_hafnia_less_silica_eV": -1.663, "slab_gap_eV": 3.585, "highest_filled_state_shares": {"Si": 0.02, "O": 0.87, "Hf": 0.01, "Ge": 0.01, "Bi": 0.1}, "lowest_empty_state_shares": {"Si": 0.04, "O": 0.41, "Hf": 0.0, "Ge": 0.0, "Bi": 0.54}, "threshold_shift_V": -0.312, "largest_force_left_eV_per_angstrom": 0.074, "dopants": {"Bi": {"effective_coordination_number": 3.89, "oxygen_bond_angstrom": 2.221, "share_of_its_oxygens_on_Si": 0.53, "share_of_its_oxygens_on_Hf": 0.29}, "Ge": {"effective_coordination_number": 4.62, "oxygen_bond_angstrom": 1.813, "share_of_its_oxygens_on_Si": 0.53, "share_of_its_oxygens_on_Hf": 0.29}}, "Si_O_Si_bridges": 40, "oxygens_on_one_Si": 16, "O_O_bonds": 0}, "structure_from_the_learned_potentials": {"cell_angstrom": [10.5, 10.5, 30.0], "elements": "Si Si O O O Si O Si Si O O Si O O Si O O O O O O Si O O Si Si Si Si O O O Si O O O O Si O Si O O O O O Si O O O Si O O Si O Si O O Si O O O Si O Si O O O O O Si O Si O O O O Hf O Hf O Hf O O Hf O Hf Hf O O Hf O O O Hf O Hf O Hf O O O Hf O Hf O Hf Hf O Hf O O O O O O O O O O O O Hf O O O O Hf Hf O O Hf O O O Hf Hf Hf O Hf O O Hf O O O O O O O Ge Ge O O O O Ge O Bi Bi O O O Bi O O Ge Bi", "tags": "0110110001000111101101101011110110011101111111001001001110100000110001002121111122221222211212122111112211122121112121212212121212222122211122111111111111111111111111", "positions_angstrom": [[5.265, 9.789, 6.54], [7.66, 5.701, 9.617], [9.912, 6.243, 16.675], [4.364, 3.748, 6.944], [8.547, 4.873, 10.674], [0.069, 7.704, 16.42], [2.082, 4.79, 7.595], [4.171, 7.804, 8.553], [0.012, 1.104, 7.266], [9.43, 8.884, 16.782], [4.382, 6.175, 8.272], [0.307, 8.926, 6.275], [2.952, 1.602, 7.749], [7.586, 0.078, 15.971], [8.467, 7.748, 11.383], [5.687, 3.811, 17.043], [6.053, 9.84, 14.034], [5.263, 8.869, 7.917], [9.588, 2.438, 10.857], [0.333, 9.892, 18.964], [6.665, 4.502, 9.065], [4.037, 7.8, 11.733], [1.786, 2.923, 9.487], [0.81, 10.486, 6.378], [0.714, 1.717, 17.133], [8.231, 9.89, 6.512], [0.236, 6.959, 13.366], [6.288, 9.276, 12.557], [2.558, 3.996, 12.785], [1.971, 0.734, 16.906], [0.596, 0.721, 8.764], [5.728, 2.704, 12.729], [7.427, 7.429, 18.849], [3.448, 6.298, 5.904], [4.139, 8.991, 5.613], [7.837, 9.038, 12.158], [9.165, 10.271, 15.838], [6.408, 2.827, 11.236], [2.056, 1.378, 9.082], [1.412, 7.798, 12.695], [9.36, 8.24, 10.11], [5.078, 4.176, 13.077], [7.232, 6.902, 10.668], [3.409, 9.308, 12.285], [9.871, 3.983, 10.538], [9.851, 1.036, 16.647], [1.498, 8.148, 5.484], [10.365, 4.466, 9.071], [0.953, 4.156, 12.984], [6.758, 9.815, 5.853], [2.825, 8.132, 7.694], [5.685, 3.53, 9.958], [8.307, 6.558, 8.364], [2.994, 7.885, 6.087], [4.031, 8.044, 10.128], [2.945, 0.632, 10.243], [3.854, 4.701, 12.114], [8.932, 0.849, 6.903], [9.356, 6.979, 12.5], [9.318, 9.075, 5.586], [3.603, 5.219, 7.164], [0.397, 2.699, 7.156], [4.455, 2.186, 7.551], [5.073, 0.924, 6.714], [4.348, 4.249, 10.598], [0.455, 4.62, 11.533], [5.297, 2.321, 8.95], [10.45, 8.149, 7.693], [1.056, 3.74, 8.265], [5.499, 7.87, 12.411], [9.045, 8.014, 8.523], [8.076, 9.159, 7.945], [2.121, 5.72, 24.456], [0.189, 2.837, 13.555], [9.117, 5.72, 24.453], [9.074, 8.64, 19.225], [1.947, 5.547, 16.93], [3.872, 6.061, 20.38], [9.737, 10.374, 14.353], [7.332, 0.8, 20.338], [9.11, 2.91, 24.512], [2.116, 0.469, 24.462], [0.368, 1.761, 24.09], [0.372, 0.508, 22.507], [9.007, 3.434, 19.144], [9.124, 9.599, 22.993], [9.122, 0.471, 24.464], [0.367, 3.234, 22.704], [3.869, 7.01, 24.089], [3.573, 6.289, 12.033], [0.233, 7.414, 18.892], [5.618, 8.159, 24.516], [7.327, 6.09, 20.43], [5.614, 0.469, 24.449], [1.982, 8.544, 18.965], [7.377, 0.502, 22.506], [2.12, 4.347, 22.985], [5.558, 7.189, 20.491], [9.188, 4.639, 20.839], [5.56, 1.912, 20.425], [5.631, 3.485, 19.022], [9.111, 9.882, 20.871], [9.114, 4.345, 22.987], [7.355, 5.756, 22.506], [0.321, 6.061, 20.433], [3.87, 0.713, 20.373], [0.474, 2.069, 18.746], [5.612, 4.349, 22.989], [2.121, 2.912, 24.513], [7.39, 2.192, 18.647], [2.119, 8.162, 24.515], [7.398, 9.932, 18.911], [2.187, 9.854, 20.756], [5.538, 9.874, 20.738], [7.373, 8.48, 22.704], [2.167, 1.931, 20.602], [5.614, 5.717, 24.467], [6.898, 2.309, 13.764], [3.857, 0.5, 22.501], [3.823, 10.009, 18.615], [5.62, 9.591, 22.986], [5.612, 2.91, 24.513], [3.837, 4.61, 18.948], [3.87, 8.476, 22.696], [3.823, 7.402, 18.6], [3.864, 1.76, 24.082], [2.179, 3.41, 19.214], [3.866, 3.224, 22.688], [5.573, 4.664, 20.838], [7.368, 7.009, 24.091], [0.372, 8.48, 22.694], [0.373, 5.757, 22.502], [7.362, 3.23, 22.694], [0.377, 0.724, 20.421], [0.372, 7.013, 24.084], [2.121, 9.598, 22.987], [3.873, 5.753, 22.505], [5.736, 8.598, 18.917], [2.089, 4.622, 20.847], [3.349, 7.416, 14.826], [7.364, 1.763, 24.085], [9.124, 8.16, 24.516], [9.091, 7.186, 20.729], [9.123, 1.876, 20.509], [0.588, 5.448, 13.916], [5.492, 1.064, 16.751], [3.726, 2.055, 18.528], [7.362, 4.66, 19.047], [4.075, 0.332, 11.544], [3.739, 0.68, 17.181], [0.421, 4.632, 18.892], [5.734, 10.288, 11.368], [1.521, 8.294, 16.896], [0.106, 7.802, 14.789], [0.333, 4.758, 16.988], [3.949, 10.105, 15.726], [3.817, 6.288, 16.481], [2.173, 9.055, 14.386], [4.376, 1.708, 12.595], [2.116, 7.153, 20.51], [5.814, 8.598, 16.891], [9.154, 1.558, 12.806], [9.296, 3.752, 17.143], [1.273, 3.179, 16.672], [5.831, 9.966, 15.791], [7.179, 2.58, 16.271]]}, "structure_after_r2SCAN": {"cell_angstrom": [10.5, 10.5, 30.0], "elements": "Si Si O O O Si O Si Si O O Si O O Si O O O O O O Si O O Si Si Si Si O O O Si O O O O Si O Si O O O O O Si O O O Si O O Si O Si O O Si O O O Si O Si O O O O O Si O Si O O O O Hf O Hf O Hf O O Hf O Hf Hf O O Hf O O O Hf O Hf O Hf O O O Hf O Hf O Hf Hf O Hf O O O O O O O O O O O O Hf O O O O Hf Hf O O Hf O O O Hf Hf Hf O Hf O O Hf O O O O O O O Ge Ge O O O O Ge O Bi Bi O O O Bi O O Ge Bi", "tags": "0110110001000111101101101011110110011101111111001001001110100000110001002121111122221222211212122111112211122121112121212212121212222122211122111111111111111111111111", "positions_angstrom": [[5.265, 9.789, 6.54], [7.659, 5.698, 9.612], [9.819, 6.682, 16.535], [4.364, 3.748, 6.944], [8.529, 4.852, 10.67], [0.009, 8.127, 16.304], [2.082, 4.79, 7.595], [4.171, 7.804, 8.553], [0.012, 1.104, 7.266], [9.355, 9.309, 16.609], [4.382, 6.175, 8.272], [0.307, 8.926, 6.275], [2.952, 1.602, 7.749], [7.517, 0.466, 15.723], [8.44, 7.77, 11.361], [5.554, 4.242, 16.792], [6.015, 10.033, 13.855], [5.263, 8.869, 7.917], [9.713, 2.472, 10.864], [0.248, 10.409, 18.73], [6.665, 4.502, 9.065], [3.992, 7.855, 11.726], [1.792, 2.926, 9.483], [0.81, 10.486, 6.378], [0.629, 2.188, 16.845], [8.231, 9.89, 6.512], [0.217, 7.136, 13.319], [6.265, 9.342, 12.442], [2.483, 4.065, 12.772], [1.883, 1.202, 16.595], [0.596, 0.721, 8.764], [5.618, 2.799, 12.696], [7.339, 7.965, 18.616], [3.448, 6.298, 5.904], [4.139, 8.991, 5.613], [7.813, 9.082, 12.088], [9.094, 10.665, 15.649], [6.376, 2.894, 11.243], [2.056, 1.378, 9.082], [1.36, 7.952, 12.577], [9.362, 8.229, 10.103], [4.986, 4.269, 13.031], [7.22, 6.896, 10.663], [3.41, 9.385, 12.233], [9.898, 4.03, 10.546], [9.764, 1.469, 16.399], [1.498, 8.148, 5.484], [10.365, 4.466, 9.071], [0.893, 4.314, 13.009], [6.758, 9.815, 5.853], [2.825, 8.132, 7.694], [5.654, 3.557, 9.942], [8.307, 6.558, 8.364], [2.994, 7.885, 6.087], [4.011, 8.065, 10.117], [2.919, 0.624, 10.225], [3.768, 4.761, 12.058], [8.932, 0.849, 6.903], [9.309, 7.029, 12.507], [9.318, 9.075, 5.586], [3.603, 5.219, 7.164], [0.397, 2.699, 7.156], [4.455, 2.186, 7.551], [5.073, 0.924, 6.714], [4.295, 4.271, 10.558], [0.416, 4.764, 11.545], [5.297, 2.321, 8.95], [10.45, 8.149, 7.693], [1.056, 3.74, 8.265], [5.47, 7.932, 12.379], [9.045, 8.014, 8.523], [8.076, 9.159, 7.945], [2.02, 6.314, 24.196], [0.057, 3.047, 13.587], [9.015, 6.314, 24.193], [8.984, 9.175, 18.988], [1.895, 5.988, 16.835], [3.777, 6.606, 20.13], [9.73, 10.648, 14.181], [7.242, 1.348, 20.081], [9.008, 3.505, 24.252], [2.014, 1.064, 24.202], [0.266, 2.356, 23.83], [0.27, 1.102, 22.247], [8.907, 3.979, 18.886], [9.022, 10.193, 22.733], [9.02, 1.065, 24.204], [0.266, 3.828, 22.444], [3.767, 7.604, 23.829], [3.505, 6.348, 12.012], [0.142, 7.93, 18.6], [5.517, 8.754, 24.256], [7.245, 6.63, 20.167], [5.513, 1.064, 24.189], [1.91, 9.086, 18.725], [7.275, 1.097, 22.246], [2.018, 4.942, 22.725], [5.466, 7.741, 20.256], [9.071, 5.214, 20.575], [5.443, 2.465, 20.171], [5.557, 4.019, 18.777], [9.01, 10.457, 20.612], [9.013, 4.939, 22.727], [7.253, 6.35, 22.246], [0.235, 6.598, 20.16], [3.761, 1.273, 20.101], [0.43, 2.554, 18.456], [5.51, 4.944, 22.729], [2.02, 3.506, 24.253], [7.292, 2.715, 18.442], [2.017, 8.756, 24.254], [7.305, 10.466, 18.667], [2.095, 10.427, 20.504], [5.436, 10.442, 20.483], [7.272, 9.074, 22.444], [2.075, 2.512, 20.354], [5.512, 6.312, 24.207], [6.727, 2.449, 13.792], [3.755, 1.095, 22.241], [3.708, 10.511, 18.363], [5.518, 10.185, 22.725], [5.51, 3.504, 24.253], [3.771, 5.126, 18.723], [3.768, 9.07, 22.436], [3.733, 7.896, 18.37], [3.762, 2.355, 23.822], [2.092, 3.957, 18.934], [3.764, 3.818, 22.428], [5.499, 5.234, 20.587], [7.266, 7.603, 23.83], [0.27, 9.074, 22.434], [0.272, 6.351, 22.242], [7.26, 3.824, 22.434], [0.292, 1.278, 20.154], [0.27, 7.608, 23.824], [2.019, 10.192, 22.727], [3.772, 6.347, 22.245], [5.643, 9.13, 18.703], [1.997, 5.195, 20.578], [3.3, 7.774, 14.682], [7.263, 2.358, 23.825], [9.022, 8.754, 24.256], [9.017, 7.748, 20.48], [9.055, 2.437, 20.246], [0.59, 5.641, 13.932], [5.439, 1.466, 16.57], [3.593, 2.548, 18.24], [7.266, 5.206, 18.762], [4.09, 0.375, 11.475], [3.644, 1.164, 16.903], [0.308, 5.114, 18.657], [5.724, 10.319, 11.218], [1.46, 8.794, 16.673], [0.078, 8.094, 14.663], [0.26, 5.203, 16.717], [3.885, 10.582, 15.449], [3.801, 6.682, 16.342], [2.09, 9.364, 14.211], [4.32, 1.765, 12.513], [2.01, 7.72, 20.261], [5.693, 9.034, 16.693], [9.035, 1.788, 12.788], [9.23, 4.193, 16.896], [1.184, 3.646, 16.36], [5.747, 10.371, 15.569], [7.055, 2.978, 16.055]]}, "run_times": ["melt and quench of 2 cells with the learned potential PET-MAD, 64 runs (166 atoms): 2,166 to 7,622 s each on 4 vCPUs (AMD EPYC, Intel Xeon).", "r²SCAN relaxation, 128 runs (166 atoms): 136 to 1,329 s each on 16 vCPUs (AMD EPYC, Intel Xeon).", "HSE06 single point, 4 runs (166 atoms): 404 to 640 s each on 16 vCPUs (AMD EPYC, Intel Xeon)."]}